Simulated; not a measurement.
{"material": "Pbcn W₂C(111) on Fddd TiGe₂(111)", "family": "joints between two conductors", "design": {"substrate": "TiGe2", "film": "W2C", "fit": 1}, "method": "One abrupt interface between two stoichiometric slabs in vacuum, at 0 K, with the film strained to the substrate. Indices are on the axes of each space group's standard setting. Each crystal was relaxed beforehand in r²SCAN+rVV10 in VASP. The learned potential PET-MAD ranked its faces and endings, and with D3 chose the arrangement, and but for magnetic metals and some other magnets set the film's thinning and inner displacements and each slab's far face, which DFT holds as they are. r²SCAN+rVV10 in our DFT code (PAW, 480 eV, dipole correction) relaxed up to 6 Å on each side of the interface, and the same atoms of each slab alone, for up to three pairs of endings. The values are those of the pair with the highest work of separation less the cost of its two cuts, which is the potential's less what the bare slabs gain in DFT.", "check_against_measurements": {"summary": "The works were compared with published values for 30 pairs. The 6 pairs of solid elements, whose values rest on estimated surface energies, were 0.27 J/m² off (root mean square), but the 24 of a metal on a carbide, nitride or boride, mostly measured as liquid drops and then raised by 28% (the median by which the solid metals' calculated surface energies exceed their liquids' measured surface tensions), were 1.3 J/m² too high on average, and their differences hardly beat predicting none (1.15 against 1.26 J/m²). The work functions of 41 faces, nearly all of elements, were 0.31 eV off, and 0.11 eV too low on average. Works between other compounds, and the distance, are unchecked. About a fifth of the library was added after this comparison: most of its magnets, ordered alloys and semimetals, every crystal of over 24 atoms, and those with Pr, Nd or a noble gas.", "properties": {"work of separation": {"bar": "missed, with an error in a change of 1.18 J/m², against a bar of 0.45 and 1.44 for predicting no change", "least_change_taken_as_resolved": "1.45 J/m²"}, "contact potential": {"bar": "missed, with an error in a change of 0.41 eV, against a bar of 0.30 and 0.82 for predicting no change", "least_change_taken_as_resolved": "0.45 eV"}}}, "warnings": ["Nothing tests how far the two crystals would react in time, or whether this interface could be grown. Other faces, endings or oxygen contents can give very different values."], "caution": "Some of these results are doubtful; see the notes after them.", "substrate": {"formula": "TiGe2", "space_group": "Fddd", "lattice_lengths_A": [5.016, 8.589, 8.74], "face": "(111)", "cells_in_the_ending": 1, "outer_planes_before_relaxing": "Ge, Ge at 1.0 Å, Ti at 1.3 Å, Ti at 2.3 Å", "on_the_relaxed_bare_face": "each element's outermost atom lies at a depth of 0.0 Å for Ge and 1.1 Å for Ti", "bare_work_function_eV": 4.46}, "film": {"formula": "W2C", "space_group": "Pbcn", "lattice_lengths_A": [4.705, 6.063, 5.194], "face": "(111)", "cells_in_the_ending": 1, "outer_planes_before_relaxing": "W₂, W₂ at 0.9 Å, WC₂ at 1.3 Å, WC₂ at 1.9 Å", "on_the_relaxed_bare_face": "each element's outermost atom lies at a depth of 0.0 Å for W and 0.8 Å for C", "note": "The lattice lengths are the unstrained crystal's, and the bare levels the strained film's.", "bare_work_function_eV": 4.44}, "fit": "2 cells of W₂C(111) on 4 of TiGe₂(111), with [01-1] along [2-1-1], in 97.0 Å² and 168 atoms; the film is strained by +3.9% and −4.7% in the plane and +0.9% along its normal", "values": {"work_of_separation_J_per_m2": 3.57, "shortest_distance_across_A": 2.54, "contact_potential_eV": -0.02}, "standard_errors": {}, "definitions": {"work_of_separation_J_per_m2": "The energy to part the interface into two relaxed slabs, with the film still strained.", "shortest_distance_across_A": "The shortest distance between an atom of the substrate and one of the film.", "contact_potential_eV": "The film's work function less the substrate's, on the bare faces that join."}, "search": ["the learned potential PET-MAD, with D3's dispersion, relaxed 48 placings of 3 pairs of endings, and has a work of separation of 3.79 J/m² for this one", "TiGe₂ ends, before relaxing and in one cell of its face, in Ge, Ge at 1.0 Å, Ti at 1.3 Å, Ti at 2.3 Å", "W₂C ends, before relaxing and in one cell of its face, in W₂, W₂ at 0.9 Å, WC₂ at 1.3 Å, WC₂ at 1.9 Å"], "other_endings": ["in the same DFT with W₂C ending in W, W₂ at 0.7 Å, WC₂ at 1.1 Å, WC₂ at 1.7 Å (the cut goes through a plane of W₂, and leaves it partly filled, with W), which ranks 0.55 J/m² behind: contact potential −0.16 eV and work of separation 3.09 J/m², with a bare work function of 4.30 eV for W₂C and W–Ge nearest across (its joined cell's furthest atom, of Ge, moved 1.05 Å)", "in the same DFT with W₂C ending in W₂, WC₂ at 0.5 Å, WC₂ at 1.2 Å, W₂ at 1.6 Å, which ranks 1.09 J/m² behind: contact potential −0.09 eV and work of separation 2.48 J/m², with a bare work function of 4.37 eV for W₂C and C–Ti nearest across (its joined cell's furthest atom, of Ge, moved 0.99 Å)"], "bonding": "shortest distance across 2.54 Å (W–Ge, the film's atom first); contacts within 1.17 times their covalent radii and 0.7 Å of both atoms' shortest: W–Ge 27.8 per nm² at 2.54–3.21 Å, W–Ti 8.2 per nm² at 2.68–3.31 Å", "structure": {"cell_A": [[6.238, 4.877, 0.0], [-7.417, 9.754, 0.0], [0.0, 0.0, 38.4]], "symbols": "Ge Ge Ti Ti Ge Ge Ge Ge Ti Ti Ge Ge Ge Ge Ti Ti Ge Ge Ge Ge Ti Ti Ge Ge Ge Ge Ti Ti Ge Ge Ge Ge Ti Ti Ge Ge Ge Ge Ti Ti Ge Ge Ge Ge Ti Ti Ge Ge Ge Ge Ti Ti Ge Ge Ge Ge Ti Ti Ge Ge Ge Ge Ti Ti Ge Ge Ge Ge Ti Ti Ge Ge W W C C W W C C W W W W W W C C W W C C W W W W W W C C W W C C W W W W W W C C W W C C W W W W W W C C W W C C W W W W W W C C W W C C W W W W W W C C W W C C W W W W W W C C W W C C W W W W", "substrate_atoms": 72, "positions_from_the_learned_potential_A": [[-2.41, 7.51, 7.62], [-0.98, 5.35, 8.26], [0.14, 7.7, 8.68], [-2.32, 9.71, 9.57], [-2.32, 7.08, 10.07], [0.13, 9.08, 10.87], [0.16, 6.47, 11.22], [-2.36, 8.44, 12.23], [-2.37, 5.82, 12.52], [0.09, 7.77, 13.51], [0.03, 5.2, 13.86], [-2.43, 7.1, 14.77], [-1.13, 9.31, 15.27], [-0.04, 6.46, 16.32], [1.29, 8.72, 16.45], [-2.52, 5.9, 17.15], [-1.37, 8.04, 17.98], [-1.38, 3.75, 18.34], [-1.15, 12.39, 7.62], [0.29, 10.23, 8.26], [-4.84, 7.7, 8.68], [-7.29, 9.71, 9.57], [-1.06, 11.96, 10.07], [-4.84, 9.08, 10.87], [-4.82, 6.47, 11.22], [-1.09, 13.32, 12.23], [-1.1, 10.7, 12.52], [-4.88, 7.76, 13.47], [1.29, 10.06, 13.82], [-1.21, 11.94, 14.83], [-6.13, 9.3, 15.12], [1.24, 11.39, 16.04], [-3.67, 8.77, 16.45], [-1.19, 10.7, 17.53], [-6.12, 8.08, 17.88], [1.61, 10.33, 18.51], [1.3, 2.63, 7.62], [-4.68, 10.23, 8.26], [-3.57, 12.58, 8.68], [1.39, 4.83, 9.57], [1.39, 2.21, 10.07], [3.84, 4.21, 10.87], [-3.55, 11.34, 11.22], [1.35, 3.56, 12.23], [-6.08, 10.7, 12.52], [-3.57, 12.63, 13.46], [-3.66, 10.05, 13.87], [1.26, 2.16, 14.77], [2.59, 4.36, 15.08], [-3.61, 11.38, 16.15], [-2.42, 13.64, 16.53], [-6.02, 10.7, 17.22], [2.26, 3.28, 18.06], [-3.73, 10.34, 18.63], [2.56, 7.51, 7.62], [4.0, 5.35, 8.26], [-1.13, 2.83, 8.68], [-3.58, 4.83, 9.57], [2.65, 7.08, 10.07], [-1.13, 4.21, 10.87], [-1.11, 1.59, 11.22], [2.62, 8.44, 12.23], [2.61, 5.82, 12.52], [-1.14, 2.89, 13.46], [5.02, 5.2, 13.91], [2.5, 7.08, 14.77], [-2.41, 4.35, 15.15], [-1.26, 1.68, 16.27], [0.15, 3.87, 16.34], [2.45, 5.81, 17.1], [2.17, 7.49, 18.92], [5.66, 5.36, 18.65], [-3.86, 8.11, 30.73], [-5.33, 10.66, 30.54], [-3.11, 6.25, 30.62], [-3.29, 10.09, 30.78], [-1.33, 9.45, 30.17], [-2.18, 4.61, 29.91], [0.2, 0.28, 30.01], [-0.71, 11.38, 29.96], [1.28, 10.68, 29.6], [-6.28, 8.32, 29.34], [-2.11, 7.16, 28.85], [-3.7, 9.59, 28.57], [1.0, 1.11, 28.03], [-1.04, 10.92, 27.76], [-5.5, 9.08, 27.53], [1.03, 10.34, 27.55], [-3.13, 4.84, 27.36], [-4.59, 7.32, 26.94], [-2.84, 10.36, 26.77], [-2.53, 6.71, 26.79], [-1.06, 13.4, 26.55], [-1.89, 8.58, 26.29], [-4.65, 9.9, 25.75], [0.73, 9.83, 25.52], [-1.44, 3.81, 24.99], [-2.87, 6.32, 24.73], [-1.08, 9.35, 24.5], [-0.8, 5.71, 24.5], [-5.56, 7.54, 24.31], [-7.01, 10.01, 23.92], [1.56, 10.62, 23.77], [-4.95, 9.39, 23.69], [-2.87, 8.79, 23.5], [-4.32, 11.27, 23.21], [0.34, 2.88, 22.69], [-1.09, 5.19, 22.49], [-3.88, 6.53, 22.0], [-5.38, 9.01, 21.64], [-2.9, 4.7, 21.48], [-3.29, 8.4, 21.41], [-1.18, 7.82, 21.31], [-2.56, 10.24, 20.95], [-0.89, 13.38, 20.63], [0.09, 2.38, 20.64], [2.08, 1.78, 20.42], [0.03, 11.59, 20.18], [-2.15, 5.7, 19.83], [-3.73, 7.83, 19.45], [2.97, 5.67, 30.73], [1.49, 8.22, 30.54], [3.72, 3.81, 30.62], [3.53, 7.66, 30.78], [-0.74, 2.13, 30.17], [-2.77, 11.92, 29.91], [-0.39, 7.6, 30.01], [-0.12, 4.06, 29.96], [1.87, 3.36, 29.6], [0.55, 5.88, 29.34], [4.71, 4.72, 28.85], [3.13, 7.15, 28.57], [0.41, 8.42, 28.03], [-0.45, 3.61, 27.76], [1.33, 6.64, 27.53], [1.62, 3.02, 27.55], [-3.72, 12.16, 27.36], [2.23, 4.88, 26.94], [-2.25, 3.05, 26.77], [4.3, 4.27, 26.79], [-0.47, 6.09, 26.55], [4.93, 6.14, 26.29], [2.18, 7.46, 25.75], [1.32, 2.51, 25.52], [-2.04, 11.13, 24.98], [3.95, 3.88, 24.72], [-0.48, 2.05, 24.49], [-1.4, 13.03, 24.5], [1.28, 5.1, 24.31], [-0.19, 7.56, 23.91], [2.15, 3.29, 23.74], [1.88, 6.94, 23.68], [3.97, 6.34, 23.51], [2.51, 8.84, 23.28], [-0.27, 10.19, 22.75], [-1.74, 12.54, 22.47], [2.98, 4.06, 21.98], [1.48, 6.54, 21.6], [-3.53, 12.05, 21.37], [3.59, 5.98, 21.46], [5.68, 5.4, 21.28], [-1.99, 2.94, 20.76], [-0.28, 6.09, 20.61], [-0.59, 9.64, 20.62], [1.41, 9.08, 20.73], [0.6, 4.31, 20.13], [-2.57, 12.71, 19.63], [3.22, 5.17, 19.54]], "relaxed_positions_A": [[-2.41, 7.51, 7.62], [-0.98, 5.35, 8.26], [0.14, 7.7, 8.68], [-2.32, 9.71, 9.57], [-2.32, 7.08, 10.07], [0.13, 9.08, 10.87], [0.16, 6.47, 11.22], [-2.36, 8.44, 12.23], [-2.37, 5.82, 12.52], [0.09, 7.78, 13.54], [0.04, 5.22, 13.88], [-2.43, 7.12, 14.78], [-1.17, 9.37, 15.25], [-0.04, 6.48, 16.25], [1.29, 8.74, 16.43], [-2.49, 5.9, 17.15], [-1.38, 8.06, 17.94], [-1.31, 3.8, 18.39], [-1.15, 12.39, 7.62], [0.29, 10.23, 8.26], [-4.84, 7.7, 8.68], [-7.29, 9.71, 9.57], [-1.06, 11.96, 10.07], [-4.84, 9.08, 10.87], [-4.82, 6.47, 11.22], [-1.09, 13.32, 12.23], [-1.1, 10.7, 12.52], [-4.89, 7.77, 13.48], [1.3, 10.07, 13.85], [-1.21, 11.99, 14.82], [-6.14, 9.33, 15.14], [1.24, 11.4, 16.08], [-3.68, 8.77, 16.46], [-1.2, 10.71, 17.56], [-6.12, 8.09, 17.9], [1.64, 10.3, 18.55], [1.3, 2.63, 7.62], [-4.68, 10.23, 8.26], [-3.57, 12.58, 8.68], [1.39, 4.83, 9.57], [1.39, 2.21, 10.07], [3.84, 4.21, 10.87], [-3.55, 11.34, 11.22], [1.35, 3.56, 12.23], [-6.08, 10.7, 12.52], [-3.59, 12.64, 13.44], [-3.65, 10.06, 13.89], [1.26, 2.18, 14.78], [2.59, 4.36, 15.09], [-3.64, 11.42, 16.18], [-2.42, 13.66, 16.54], [-5.99, 10.72, 17.27], [2.16, 3.33, 18.08], [-3.66, 10.37, 18.66], [2.56, 7.51, 7.62], [4.0, 5.35, 8.26], [-1.13, 2.83, 8.68], [-3.58, 4.83, 9.57], [2.65, 7.08, 10.07], [-1.13, 4.21, 10.87], [-1.11, 1.59, 11.22], [2.62, 8.44, 12.23], [2.61, 5.82, 12.52], [-1.14, 2.9, 13.48], [5.02, 5.2, 13.92], [2.52, 7.1, 14.78], [-2.43, 4.4, 15.14], [-1.26, 1.69, 16.27], [0.1, 3.88, 16.31], [2.42, 5.81, 17.09], [2.21, 7.51, 18.91], [5.69, 5.33, 18.67], [-3.81, 8.17, 30.76], [-5.29, 10.72, 30.57], [-3.06, 6.31, 30.65], [-3.25, 10.16, 30.82], [-1.28, 9.51, 30.21], [-2.13, 4.67, 29.94], [0.24, 0.34, 30.04], [-0.66, 11.44, 30.0], [1.33, 10.74, 29.63], [-6.23, 8.38, 29.38], [-2.07, 7.22, 28.89], [-3.65, 9.65, 28.6], [1.05, 1.17, 28.06], [-0.99, 10.98, 27.79], [-5.45, 9.14, 27.56], [1.08, 10.4, 27.58], [-3.08, 4.9, 27.39], [-4.54, 7.38, 26.97], [-2.79, 10.43, 26.8], [-2.48, 6.77, 26.83], [-1.01, 13.46, 26.59], [-1.84, 8.64, 26.32], [-4.6, 9.96, 25.78], [0.78, 9.89, 25.56], [-1.38, 3.85, 25.01], [-2.82, 6.37, 24.75], [-1.03, 9.4, 24.54], [-0.75, 5.76, 24.55], [-5.53, 7.58, 24.41], [-6.97, 10.05, 23.93], [1.6, 10.66, 23.79], [-4.92, 9.41, 23.72], [-2.83, 8.84, 23.53], [-4.25, 11.31, 23.27], [0.4, 2.92, 22.72], [-1.09, 5.21, 22.52], [-3.83, 6.55, 22.0], [-5.38, 9.03, 21.68], [-2.86, 4.74, 21.51], [-3.28, 8.43, 21.43], [-1.15, 7.84, 21.42], [-2.53, 10.24, 21.01], [-0.89, 13.36, 20.68], [0.12, 2.39, 20.69], [2.12, 1.78, 20.39], [0.1, 11.6, 20.19], [-2.13, 5.73, 19.84], [-3.72, 7.84, 19.45], [3.02, 5.73, 30.76], [1.54, 8.29, 30.57], [3.76, 3.87, 30.65], [3.58, 7.72, 30.82], [-0.7, 2.19, 30.21], [-2.72, 11.98, 29.94], [-0.35, 7.66, 30.04], [-0.07, 4.13, 30.0], [1.92, 3.42, 29.63], [0.6, 5.95, 29.38], [4.76, 4.78, 28.89], [3.18, 7.22, 28.6], [0.46, 8.48, 28.06], [-0.41, 3.67, 27.79], [1.38, 6.7, 27.56], [1.67, 3.08, 27.58], [-3.67, 12.22, 27.39], [2.28, 4.94, 26.97], [-2.2, 3.11, 26.8], [4.35, 4.33, 26.83], [-0.42, 6.15, 26.59], [4.98, 6.21, 26.32], [2.23, 7.52, 25.78], [1.37, 2.57, 25.56], [-2.0, 11.18, 25.01], [3.99, 3.93, 24.74], [-0.43, 2.08, 24.52], [-1.35, 13.08, 24.55], [1.3, 5.14, 24.4], [-0.14, 7.61, 23.95], [2.19, 3.34, 23.77], [1.93, 6.97, 23.72], [4.03, 6.38, 23.51], [2.56, 8.89, 23.31], [-0.24, 10.26, 22.79], [-1.73, 12.59, 22.52], [3.0, 4.07, 21.98], [1.52, 6.56, 21.67], [-3.51, 12.06, 21.42], [3.64, 6.0, 21.49], [5.72, 5.43, 21.31], [-1.98, 2.97, 20.79], [-0.28, 6.11, 20.69], [-0.56, 9.64, 20.65], [1.44, 9.05, 20.78], [0.61, 4.32, 20.23], [-2.57, 12.72, 19.64], [3.22, 5.17, 19.56]], "largest_force_eV_per_A": 0.069}, "notes_on_the_results": {"warnings": ["The joined cell has rearranged, moving an atom of Ge in TiGe₂ by 2.1 Å, and another search could end elsewhere."]}, "run_times": ["structure search with the learned potential PET-MAD and D3 (168 atoms): 384 s on 16 vCPUs (AMD EPYC).", "r²SCAN+rVV10 relaxation of a slab in our DFT code, 7 runs (72 to 168 atoms): 81 to 824 s each on 16 vCPUs (AMD EPYC).", "r²SCAN+rVV10 single point of a slab in our DFT code, 3 runs (168 atoms): 181 to 308 s each on 60 vCPUs (Intel Xeon).", "r²SCAN+rVV10 single point of a slab in our DFT code, 4 runs (72 to 96 atoms): 67 to 147 s each on 16 vCPUs (AMD EPYC, Intel Xeon)."]}